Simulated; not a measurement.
{"formula": "V2MoCr", "space_group": "R-3m", "property": "orbital make-up of the electronic states", "method": {"name": "r²SCAN, with Löwdin's projections of the states", "program": "our DFT code", "known_error": "In our tests on 61 crystals, our DFT code and VASP agreed within 0.05 eV on a centre and 1 point on a share nine times in ten, but another choice of orbitals often changes a share by 10 to 60% of itself, and typically moves a centre by 0.1 eV, or by 0.3 for an early metal's d and 0.7 for a metal's p."}, "notes": ["Our DFT code projects the states on free atoms' orbitals, made orthogonal by Löwdin's method, and our own script averages over energy, so counts and shares are approximate.", "A shell's centre is the mean energy of the middle 80% of its filled states, over all its element's atoms, and its marks are the means around their 10% and 90% points. Its count includes its share of the bonds, so a formally empty shell has one too.", "Energies are from the Fermi level, and states are counted down to −17 eV. A shell may have gaps between its marks, so its centre is a mean and needn't be a level. Weight in a distant band can pull a mark far out, and the centre too.", "Densities of states are of both spins, and are converged to about 5%, except beside narrow peaks and in dips. Those at the Fermi level are averaged over about 0.1 eV, so beside a steep edge they take in its tail.", "The rest of the states lies in shells that aren't named, such as most elements' outer s, or in no orbital, as between the atoms. Most metals' empty p shells aren't projected on, so their neighbours' counts and shares take in part of that weight.", "The remaining notes are on the crystal's structure and ground state.", "r²SCAN puts the magnetic metals Cr, Fe and Co too low in energy beside many of their compounds, so one that has been made can seem unstable, most of all where that element is among its competing phases.", "r²SCAN can give a metal moments that are too large, or that the real one lacks, and can choose the wrong order."], "structure": {"cell": {"a": 4.18, "c": 10.752}, "sites": [["V", "6c", 0, 0, 0.2499], ["Mo", "3a", 0, 0, 0], ["Cr", "3b", 0, 0, 0.5]], "relaxed_in": "r²SCAN", "starting_structure": "a calculated one from the Alexandria database"}, "values": {"filled_shells": {"V 3d": {"electrons_per_atom": 3.9, "centre_eV": -1.78, "lower_mark_eV": -3.5, "upper_mark_eV": -0.5}, "Mo 4d": {"electrons_per_atom": 5.5, "centre_eV": -2.36, "lower_mark_eV": -3.9, "upper_mark_eV": -0.8}, "Cr 3d": {"electrons_per_atom": 5.1, "centre_eV": -1.81, "lower_mark_eV": -3.4, "upper_mark_eV": -0.5}}, "states_at_the_fermi_level_per_eV_per_atom": 0.77, "mean_states_per_eV_per_atom_in_ranges_from_the_fermi_level": {"−1.5 to 0 eV": 1.31, "−0.3 to 0 eV": 0.79, "0 to 0.3 eV": 0.72, "0 to 1.5 eV": 0.82}, "shares_at_the_fermi_level_percent": {"V 3d": 42, "Cr 3d": 25, "Mo 4d": 16, "the rest": 17}, "states_at_the_fermi_level_per_eV_per_atom_of_its_element": {"V 3d": 0.65, "Mo 4d": 0.48, "Cr 3d": 0.78}}, "ground_state": {"method": "r²SCAN", "program": "our DFT code", "energy_above_hull_meV_per_atom": 61, "magnetic_order": "antiferromagnetic"}, "notes_on_the_results": {"notes": ["Within 1.5 eV of the Fermi level the density of states, per eV and atom and averaged over about 0.1 eV, is highest (1.90) at the upper end of that range. Within 1.5 eV of the Fermi level it is lowest (0.43) at +0.75 eV.", "The remaining notes are on the crystal's structure and ground state.", "The crystal's relaxation began in space group Fm-3m with 4 atoms in the primitive cell, and didn't keep that symmetry."]}, "run_times": {"this_property": ["Our DFT code, r²SCAN single point with density of states (8 atoms, 10×10×10 k-mesh, 18×18×18 k-mesh for the density of states, spin-polarised): 91 s on 16 vCPUs (AMD EPYC)."]}}